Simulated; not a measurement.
{"formula": "CaPt3Ga4", "space_group": "P4/mmm", "property": "relaxed structure and formation energy", "method": {"name": "r²SCAN", "program": "our DFT code", "known_error": "On alloys and other crystals with few anions or none in our tests, it missed measured formation enthalpies by 0.05 eV per atom and volumes by 1.5% on average. Its competing phases and elements may have used any of our builds. Put on one zero, their energies agreed within 0.13 meV per atom in nine of ten, but about one magnetic run in fifty ended in another state."}, "notes": ["A learned potential took the relaxation's first steps, and DFT finished it. No distortion of lower symmetry was looked for, except any that an order of spins or orbitals brings, so the crystal may be unstable against one.", "The values with spin–orbit coupling rest on a further run, with no atom moved. All the others leave it out. In our tests on six compounds, our DFT code and VASP differed by 0.01 eV per atom on average in the coupling's effect on the formation energy.", "The hull is built from a list of measured and predicted phases of these elements, in the same method. Most of those were relaxed by a learned potential and then loosely by DFT, which in a few left the potential's cell as it was.", "In our tests the cohesive energies of 22 transition metals missed by 0.4 eV per atom on average, and a compound carries its elements' errors in proportion.", "The states at the Fermi level are averaged over about 0.1 eV.", "A label such as Pt1 counts that element's sites, in the structure's order.", "The formation energy is relative to fcc Ca, fcc Pt and α-Ga.", "Our list of phases has no other structure of this formula, so none was compared."], "structure": {"cell": {"a": 4.175, "c": 8.474}, "sites": [["Ca", "1a", 0, 0, 0], ["Pt", "1b", 0, 0, 0.5], ["Pt", "2h", 0.5, 0.5, 0.1575], ["Ga", "4i", 0, 0.5, 0.3235]], "relaxed_in": "r²SCAN", "before_relaxation": {"source": "a calculated one from the Alexandria database", "space_group": "P4/mmm", "cell": {"a": 4.184, "c": 8.68}, "sites": [["Ca", "1a", 0, 0, 0], ["Pt", "1b", 0, 0, 0.5], ["Pt", "2h", 0.5, 0.5, 0.1544], ["Ga", "4i", 0, 0.5, 0.3231]]}}, "values": {"formation_energy_eV_per_atom": -0.789, "energy_above_hull_meV_per_atom": 45, "cohesive_energy_eV_per_atom": 4.6, "band_gap_eV": 0.0, "states_at_fermi_level_per_eV_per_atom": 0.42, "unenhanced_sommerfeld_coefficient_mJ_per_K2_per_mol_of_atoms": 1.0, "density_g_per_cm3": 10.16, "volume_Å3_per_atom": 18.47, "magnetic_order": "none", "formation_energy_with_spin_orbit_eV_per_atom": -0.771, "band_gap_with_spin_orbit_eV": 0.0, "states_at_fermi_level_with_spin_orbit_per_eV_per_atom": 0.43, "dimensions_of_bonding": 3, "is_polar": false, "nearest_neighbours_Å": {"Pt–Ga": 2.52, "Ca–Pt": 3.24}, "neighbours": {"Ca": "8 Pt at 3.24 Å and 8 Ga at 3.45 Å", "Pt1": "8 Ga at 2.57 Å [cube]", "Pt2": "4 Ga at 2.52 Å, 1 Pt at 2.67 Å and 4 Ca at 3.24 Å", "Ga": "4 Pt (2 at 2.52 and 2 at 2.57 Å), 5 Ga (4 at 2.95 and 1 at 2.99 Å) and 2 Ca at 3.45 Å"}, "lowest_mixture_of_other_formulas": [{"formula": "CaPt2Ga2", "space_group": "P4/nmm", "share_of_atoms": 0.625, "formation_energy_eV_per_atom": -0.955, "structure_is_from": "OQMD"}, {"formula": "PtGa2", "space_group": "Fm-3m", "share_of_atoms": 0.375, "formation_energy_eV_per_atom": -0.63, "structure_is_from": "the Materials Project"}], "energy_above_that_mixture_meV_per_atom": 45}, "notes_on_the_results": {"notes": ["No lower state came from starting with parallel spins."]}, "run_times": {"relaxation_and_ground_state": ["The learned potential PET-MAD, first guess at the structure, which DFT may not use (8 atoms): 10 s on 4 vCPUs (AMD EPYC).", "Our DFT code, r²SCAN single point, 5 runs (8 atoms): from 8 s (216 k-points, light settings) to 15 s (576 k-points) on 4 vCPUs (AMD EPYC), summing to 54 s.", "Our DFT code, r²SCAN relaxation (8 atoms, 294 k-points, 5 steps): 12 s on 4 vCPUs (AMD EPYC).", "Our DFT code, r²SCAN relaxation (8 atoms, 576 k-points, 4 steps): 10 s on 16 vCPUs (AMD EPYC).", "Our DFT code, r²SCAN single point with band energies (8 atoms, 294 k-points, bands at 160 k-points): 16 s on 4 vCPUs (AMD EPYC).", "Our DFT code, r²SCAN single point with density of states (8 atoms, 128 k-points, 1,024-point k-mesh for the density of states): 16 s on 4 vCPUs (AMD EPYC).", "Our DFT code, r²SCAN+SOC single point with density of states (8 atoms, 128 k-points, 1,024-point k-mesh for the density of states): 17 s on 16 vCPUs (AMD EPYC).", "Together these used 14 vCPU-minutes."]}}